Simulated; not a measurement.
{"formula": "Y3CoZn", "space_group": "P-1", "property": "orbital make-up of the electronic states", "method": {"name": "r²SCAN, with Löwdin's projections of the states", "program": "our DFT code", "known_error": "In our tests on 61 crystals, our DFT code and VASP agreed within 0.05 eV on a centre and 1 point on a share nine times in ten, but another choice of orbitals often changes a share by 10 to 60% of itself, and typically moves a centre by 0.1 eV, or by 0.3 for an early metal's d and 0.7 for a metal's p."}, "notes": ["Our DFT code projects the states on free atoms' orbitals, made orthogonal by Löwdin's method, and our own script averages over energy, so counts and shares are approximate.", "A shell's centre is the mean energy of the middle 80% of its filled states, over all its element's atoms, and its marks are the means around their 10% and 90% points. Its count includes its share of the bonds, so a formally empty shell has one too.", "In our tests against measurement (in arXiv:1505.05245 and arXiv:2007.11150), r²SCAN put the d states of Zn and Cd 1.6 to 3.2 eV too high.", "Energies are from the Fermi level, and states are counted down to −12 eV, or −17 for Y 4d and Zn 3d. A shell may have gaps between its marks, so its centre is a mean and needn't be a level. Weight in a distant band can pull a mark far out, and the centre too.", "Densities of states are of both spins, and are converged to about 5%, except beside narrow peaks and in dips. Those at the Fermi level are averaged over about 0.1 eV, so beside a steep edge they take in its tail.", "The rest of the states lies in shells that aren't named, such as most elements' outer s, or in no orbital, as between the atoms. Most metals' empty p shells aren't projected on, so their neighbours' counts and shares take in part of that weight.", "The d shell of Y is wide enough to take in part of the neighbours' states, so its weight in the filled states and at the Fermi level can be too high.", "The remaining notes are on the crystal's structure and ground state.", "r²SCAN puts the magnetic metals Cr, Fe and Co too low in energy beside many of their compounds, so one that has been made can seem unstable, most of all where that element is among its competing phases.", "r²SCAN can give a metal moments that are too large, or that the real one lacks, and can choose the wrong order."], "values": {"filled_shells": {"Y 4d": {"electrons_per_atom": 2.2, "centre_eV": -1.48, "lower_mark_eV": -3.5, "upper_mark_eV": -0.3}, "Co 3d": {"electrons_per_atom": 7.9, "centre_eV": -2.12, "lower_mark_eV": -3.3, "upper_mark_eV": -0.9}, "Zn 3d": {"electrons_per_atom": 9.9, "centre_eV": -7.09, "lower_mark_eV": -7.3, "upper_mark_eV": -6.9}}, "states_at_the_fermi_level_per_eV_per_atom": 0.71, "mean_states_per_eV_per_atom_in_ranges_from_the_fermi_level": {"−1.5 to 0 eV": 0.9, "−0.3 to 0 eV": 0.79, "0 to 0.3 eV": 0.82, "0 to 1.5 eV": 1.03}, "shares_at_the_fermi_level_percent": {"Y 4d": 66, "Co 3d": 14, "the rest": 20}, "states_at_the_fermi_level_per_eV_per_atom_of_its_element": {"Y 4d": 0.77, "Co 3d": 0.51, "Zn 3d": 0.011}}, "structure": {"cell": {"a": 5.479, "b": 6.22, "c": 8.157, "alpha": 73, "beta": 81.84, "gamma": 65.26}, "sites": [["Y", "2i", 0.0183, 0.1717, 0.1318], ["Y", "2i", 0.336, 0.1936, 0.6649], ["Y", "2i", 0.3573, 0.4792, 0.232], ["Co", "2i", 0.4663, 0.8428, 0.9844], ["Zn", "2i", 0.1442, 0.773, 0.5088]], "relaxed_in": "r²SCAN", "starting_structure": "a calculated one from the Alexandria database"}, "ground_state": {"method": "r²SCAN", "program": "our DFT code", "energy_above_hull_meV_per_atom": 71, "magnetic_order": "antiferromagnetic"}, "notes_on_the_results": {"notes": ["Within 1.5 eV of the Fermi level the density of states, per eV and atom and averaged over about 0.1 eV, is highest (1.15) at +1.25 eV. Within 1.5 eV of the Fermi level it is lowest (0.71) at the Fermi level."]}, "run_times": {"this_property": ["Our DFT code, r²SCAN single point with density of states (20 atoms, 150 k-points, 704-point k-mesh for the density of states, spin-polarised): 5.4 min on 16 vCPUs (AMD EPYC)."]}}